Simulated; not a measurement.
{"formula": "La2FeIr4Ge3", "space_group": "P-4m2", "property": "Mössbauer parameters", "of": {"nucleus": "193Ir"}, "method": {"name": "r²SCAN", "program": "dft", "known_error": "These runs use the DFT code's usual PAW data, as the ground state did."}, "notes": ["The hyperfine field rests on the calculated magnetic order, leaves out its orbital and dipolar parts, which can be as large, and isn't given as a value. It has hardly been tested at this nucleus, and may be several times off.", "Spin–orbit coupling is left out, which can move the gradients at and beside Ir. In our tests it moved some heavy elements' by next to nothing, and Bi's in Bi₂Se₃ by over half.", "The gradients are those of the magnetic state, whose order, uneven filling of the orbitals or slight distortion can give a site a gradient or an asymmetry that the structure's symmetry forbids.", "The remaining notes are on the crystal's structure and ground state.", "r²SCAN puts the magnetic metals Cr, Fe and Co too low in energy beside many of their compounds, so one that has been made can seem unstable, most of all where that element is among its competing phases.", "r²SCAN can give a metal moments that are too large, or that the real one lacks, and can choose the wrong order."], "values": {"sites": {"Ir1": {"isomer_shift_mm_per_s": -0.42, "quadrupole_splitting_mm_per_s": 1.49, "Vzz_1e21_V_per_m2": 9.65, "asymmetry": 0, "Vzz_axis": "along c", "contact_hyperfine_field_T": null}, "Ir2": {"isomer_shift_mm_per_s": -0.5, "quadrupole_splitting_mm_per_s": 1.42, "Vzz_1e21_V_per_m2": 9.21, "asymmetry": 0, "Vzz_axis": "along c", "contact_hyperfine_field_T": null}, "Ir3": {"isomer_shift_mm_per_s": 0.98, "quadrupole_splitting_mm_per_s": 2.82, "Vzz_1e21_V_per_m2": 18.3, "asymmetry": 0.02, "Vzz_axis": "at right angles to c", "contact_hyperfine_field_T": null}}, "mean_isomer_shift_mm_per_s": 0.26}, "structure": {"cell": {"a": 4.238, "c": 10.297}, "sites": [["La", "2g", 0, 0.5, 0.2477], ["Fe", "1a", 0, 0, 0], ["Ir", "1c", 0.5, 0.5, 0.5], ["Ir", "1d", 0, 0, 0.5], ["Ir", "2g", 0, 0.5, 0.8714], ["Ge", "1b", 0.5, 0.5, 0], ["Ge", "2g", 0, 0.5, 0.6294]], "relaxed_in": "r²SCAN", "starting_structure": "a calculated one from the Alexandria database"}, "ground_state": {"method": "r²SCAN", "program": "dft", "energy_above_hull_meV_per_atom": 10, "magnetic_order": "antiferromagnetic"}, "notes_on_the_results": {"notes": ["The parameters are for atoms at rest. Velocities are for the γ ray of 73 keV. The splitting has the sign of eQVzz, for the ground level's tabulated quadrupole moment Q of +751 mb (Stone, IAEA, INDC(NDS)-0833, 2021). A site's number counts its element's sites in the structure's order.", "At Ir1 the calculation gives a contact hyperfine field of zero.", "At Ir2 the calculation gives a contact hyperfine field of zero.", "At Ir3 the calculation gives a contact hyperfine field of zero.", "By Löwdin's projections in the DFT code, Ir1's d orbitals hold 8.07 electrons, and dxy + dx²−y² − (dxz + dyz)/2 − dz² is −0.18, with z along the axis of Vzz; Ir2's d orbitals hold 8.08 electrons, and dxy + dx²−y² − (dxz + dyz)/2 − dz² is −0.19, with z along the axis of Vzz; Ir3's d orbitals hold 8.13 electrons, and dxy + dx²−y² − (dxz + dyz)/2 − dz² is −0.02, with z along the axis of Vzz. These counts move charge from anions to cations, so they compare only between sites with like neighbours, and to about 0.03 electron. A positive imbalance makes Vzz more positive, but uneven p orbitals, which aren't counted, often outweigh it.", "The isomer shift is against Ir metal, from the density at the nucleus by a straight line that is fitted to the measured shifts of 7 sites. So few sites make the known error itself unsure, and five of them are complex ions, which we calculated in salts of our own choice."]}, "run_times": {"this_property": ["r²SCAN single point with electric field gradients (20 atoms, 512 k-points, spin-polarised): 5.2 min on 16 vCPUs (Intel Xeon).", "r²SCAN single point with electric field gradients on a coarser k-mesh as a check (20 atoms, 243 k-points, spin-polarised): 3.4 min on 4 vCPUs (Intel Xeon).", "r²SCAN single point (20 atoms, 243 k-points, spin-polarised): 93 s on 16 vCPUs (AMD EPYC).", "Together these used 2.0 vCPU-hours."]}}